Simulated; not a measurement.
{"formula": "BaPd4Ag2", "space_group": "I4/mmm", "property": "Bader charges", "method": {"name": "r²SCAN, with Bader's analysis of the density", "program": "our DFT code", "known_error": "In our tests on over 100 crystals, our DFT code's and VASP's mean charges of an element differed by 0.01 e in the median, and by about 0.3 e at most, in perchlorates, where our DFT code's match a calculation with all the electrons."}, "notes": ["A Bader charge is not an oxidation state: in a salt it's usually smaller, and in an alloy it also counts how the atoms share the space.", "Our own script averages the atoms' charges, and gives any maximum of the density on a bond between two like atoms of a non-metal or metalloid to those atoms.", "Electrons between the atoms, as in an electride, count as an atom's unless the density has a maximum there."], "values": {"mean_charges_e": {"Ba": 1.25, "Pd": -0.31, "Ag": 0.0}, "mean_basin_volumes_Å3": {"Ba": 22.1, "Pd": 19.0, "Ag": 17.5}}, "structure": {"cell": {"a": 6.989, "c": 5.449}, "sites": [["Ba", "2a", 0, 0, 0], ["Pd", "8h", 0.303, 0.303, 0], ["Ag", "4d", 0, 0.5, 0.25]], "relaxed_in": "r²SCAN", "starting_structure": "a calculated one from the Alexandria database"}, "ground_state": {"method": "r²SCAN", "program": "our DFT code", "energy_above_hull_meV_per_atom": 89, "magnetic_order": "none"}, "run_times": {"this_property": ["Our DFT code, r²SCAN single point with Bader charges (7 atoms, 9×9×9 k-mesh): 25 s on 4 vCPUs (Intel Xeon)."]}}